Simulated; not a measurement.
{"formula": "In6SnI8", "space_group": "R-3", "property": "Bader charges", "method": {"name": "r²SCAN+rVV10, with Bader's analysis of the density", "program": "our DFT code", "known_error": "In our tests on over 100 crystals, our DFT code's and VASP's mean charges of an element differed by 0.01 e in the median, and by about 0.3 e at most, in perchlorates, where our DFT code's match a calculation with all the electrons."}, "notes": ["A Bader charge is not an oxidation state: in a salt it's usually smaller, and in an alloy it also counts how the atoms share the space.", "Our own script averages the atoms' charges, and gives any maximum of the density on a bond between two like atoms of a non-metal or metalloid to those atoms.", "The values leave out spin–orbit coupling.", "The remaining notes are on the crystal's structure and ground state.", "The gap of a halide in r²SCAN+rVV10 is typically 25 to 35% too narrow, by our tests."], "structure": {"cell": {"a": 10.32, "c": 19.81}, "sites": [["In", "18f", 0.019, 0.3952, 0.9285], ["Sn", "3a", 0, 0, 0], ["I", "6c", 0, 0, 0.3267], ["I", "18f", 0.0036, 0.2519, 0.091]], "relaxed_in": "r²SCAN+rVV10", "starting_structure": "a calculated one from the Alexandria database"}, "values": {"mean_charges_e": {"In": 0.64, "Sn": 0.95, "I": -0.6}, "mean_basin_volumes_Å3": {"In": 31.4, "Sn": 24.0, "I": 47.4}}, "ground_state": {"method": "r²SCAN+rVV10", "program": "our DFT code", "energy_above_hull_meV_per_atom": 51, "magnetic_order": "none"}, "notes_on_the_results": {"notes": ["The basins leave out 3% of the cell, where the density is under 0.001 electrons per bohr³."]}, "run_times": {"this_property": ["Our DFT code, r²SCAN+rVV10 single point with Bader charges (15 atoms, 81 k-points): 22 s on 16 vCPUs (Intel Xeon)."]}}